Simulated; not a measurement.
{"fragment": "CH3C(CH)CH3", "formula": "C4H7", "face": "Ir(111)", "about": "Part of a network of reactions for the thermal atomic layer deposition of Ir on itself. The slab was cut from the crystal at rev-vdW-DF2's lattice (a = 3.859 Å), and is 11.1 Å thick, with its lowest 67% of atoms held. In rev-vdW-DF2's tests of this slab with Cl, CO and an adatom, a finer k-mesh than the energies' moved an energy of adsorption by up to 0.02 eV (1.0%), a wider cell (where the site was the same) by 0.05 eV (2.3%), and more held layers by 0.06 eV (2.9%), where the percentages are of those energies' mean size.", "method": "Plane-wave PAW DFT. rev-vdW-DF2 made the structures and vibrations, from starts that learned potentials proposed, and r²SCAN+rVV10, optB88-vdW and RPBE are single points on those structures. optB88-vdW is close kin to rev-vdW-DF2, so their agreement shows little, and RPBE has no dispersion, so it binds large fragments too weakly. A star marks what is adsorbed. Each fragment is alone in its cell on a clean face, where a film that grows is crowded and rough. Energies are electronic, with no zero-point energy unless they say so. The slab is Ir96, with its lowest 64 atoms held, in a cell of 1.03 nm² by 27.5 Å, with a dipole correction. Its k-mesh is 2×2 shifted for structures and 3×3 shifted for energies, which are extrapolated from a Gaussian smearing of 0.2 eV. Each energy had a search for lower electronic states. rev-vdW-DF2's also tested for a magnet, and the other methods have spin only where it found one. Free molecules and solids were relaxed in rev-vdW-DF2 too, in cells and meshes of their own, and each method has one cutoff for them and the slab. Atoms count as bonded within 1.22 times the sum of their covalent radii plus 0.1 Å, and hollows of different stacking aren't told apart. Wavenumbers are with the slab held still, so by the reduced mass the stretch of a bond to one of its atoms is too low, by up to about half where that atom is much the lighter.", "search": "The learned potential PET-MAD relaxed 112 starts, which were made by docking it at random sites. It then tried 64 changes to the lowest. Another learned potential relaxed 144 more starts. DFT relaxed 3 of the proposed structures.", "known_errors": ["Against 9 binding energies of H, O and small molecules on Ru, Rh and Ir, derived from measurements, the mean absolute error was 0.33 eV (29% of the mean size) in rev-vdW-DF2, 0.49 (43%) in r²SCAN+rVV10, 0.33 (29%) in optB88-vdW and 0.29 (25%) in RPBE. In rev-vdW-DF2, all of them were too strong. RPBE's error is mostly that of NH₃ and two alkanes, which it binds too weakly or not at all. In rev-vdW-DF2, 7 differences between them of over 0.2 eV (0.61 on average) were 25% off, and 100% had the right sign. So rev-vdW-DF2 missed our pass mark (0.2 eV and 25%, with differences under 50% off and 85% right in sign). Trends between faces are barely tested. No measured case had a halogen, a precursor or a large ligand, or was on Mo or a compound.", "A random 75 early fragments were searched again, about three times as hard and from another seed. In rev-vdW-DF2 that found a state over 0.1 eV lower (3% of a mean formation energy) in 6 of them, by at most 0.8 eV. The larger ones among them had had about 50 to 65 starts on PET-MAD, where later ones have 112."], "formation_energy_eV": {"reaction": "4 CH4(g) → CH3C(CH)CH3* + 4.5 H2(g)", "rev-vdW-DF2": 2.26, "r²SCAN+rVV10": 2.46, "optB88-vdW": 2.31, "RPBE": 3.88, "range": "1.62 eV, 59% of their mean size (0.20 eV without RPBE)", "signs": "agree"}, "in_rev-vdW-DF2": {"bonded": "C to 2 Ir; C to 1 Ir", "bonds_to_the_slab_Å": {"C1–Ir(s)": [2.09, 2.1], "C3–Ir(s)": [2.15]}, "own_bonds_Å": {"C1–C3": 1.49, "C3–C4": 1.53, "C3–C8": 1.53}, "bader_charge_e": -0.18, "bader_charges_e": {"C1": -0.25, "C3": -0.05, "C4": 0.02, "C8": 0.02}, "work_function_eV": {"clean": 5.75, "with_it": 5.1}, "d_band_centre_of_the_bonded_atoms_when_clean_eV": -2.13, "largest_move_of_a_slab_atom_Å": 0.11, "wavenumbers_cm-1": "103 141 160 235 247 275 282 377 465 491 595 685 802 903 930 959 1021 1092 1098 1184 1328 1347 1388 1403 1410 1421 2865 2871 2901 2919 2924 2995 2998", "poses_and_their_eV_above_it_on_the_structures_mesh": [["C to 3 Ir; H to 1 Ir; C to 1 Ir", -0.03], ["C to 2 Ir; C to 1 Ir", 0.0]], "structure_Å": "C1 0.00 0.00 1.66; H2 -0.01 -0.80 2.42; C3 0.00 1.42 2.13; C4 -1.23 1.83 2.93; H5 -2.18 1.56 2.42; H6 -1.24 2.91 3.12; H7 -1.23 1.31 3.90; C8 1.25 1.83 2.91; H9 2.19 1.55 2.39; H10 1.26 1.31 3.89; H11 1.26 2.91 3.09; Ir(s) -1.37 -0.31 0.10; Ir(s) 1.36 -0.31 0.10; Ir(s) -0.01 2.13 0.10"}, "doubts": ["Some of these results are doubtful; see the notes after them."], "notes_on_the_results": {"doubts": ["In DFT 1 of its 3 starts didn't stay whole, and the lowest of those became CH3C(C)CH3* + H*, so this minimum may be a high and short-lived one, whose energy is no guide to how strongly the face binds it."]}, "run_times": ["a search for a fragment's poses with the learned potential PET-MAD (107 atoms): 593 s on 16 vCPUs (AMD EPYC).", "relaxations with a learned potential, and not DFT (107 atoms): 7 s on one shared H100.", "rev-vdW-DF2 relaxation of a slab, 4 runs (96 to 107 atoms): 58 to 295 s each on 16 vCPUs (AMD EPYC).", "rev-vdW-DF2 single point on a slab, with a search for lower electronic states, 4 runs (96 to 107 atoms): 30 to 808 s each on 16 vCPUs (AMD EPYC).", "r²SCAN+rVV10 single point on a slab, with a search for lower electronic states, 2 runs (96 to 107 atoms): 206 to 344 s each on 16 vCPUs (AMD EPYC).", "optB88-vdW single point on a slab, with a search for lower electronic states, 2 runs (96 to 107 atoms): 52 to 103 s each on 16 vCPUs (AMD EPYC).", "RPBE single point on a slab, with a search for lower electronic states, 2 runs (96 to 107 atoms): 39 to 82 s each on 16 vCPUs (AMD EPYC).", "rev-vdW-DF2 force constants of an adsorbate by finite differences in the DFT code, 2 runs (107 atoms): 773 to 1,079 s each on 16 vCPUs (AMD EPYC)."]}